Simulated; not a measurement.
{"material": "amorphous SiO₂/largely crystalline HfO₂ with an oxide layer of 75% Dy and 25% Na", "family": "dipole layers between amorphous silica and largely crystalline hafnia", "design": {"dopant": "Na", "codopant": "Dy", "share": 75}, "added_cations_1e14_per_cm2": {"Dy": 5.44, "Na": 1.81}, "method": "Learned potentials made this structure. NEP89 quenched the two films, and PET-MAD relaxed them, and then, with every mass set to 25 u, melted the middle of the stack at 5000 K, held it at 3200 K for 4.5 ps, cooled it to 1400 K in 9 ps and then to 100 K, and relaxed it. r²SCAN in our DFT code at 500 eV (PAW, Γ point, dipole correction) then relaxed it for up to 12 steps, towards 0.12 eV/Å. Atoms tagged 0 stayed where the potentials put them, and those tagged 2 moved as one body. The undoped stacks' and crystalline oxides' values were calculated beforehand in our DFT code, with the same PAW files. A threshold shift is the vacuum step of a blank, which is the same stack with a layer of HfO₂, less this stack's. The learned potential is poor for open 4f shells, so it melted Y in place of Dy, and only the DFT relaxation tells the two apart. There Dy is trivalent, with its 4f electrons held in the core, so their levels are left out of the gap.", "check_against_measurements": "This method missed its check: for six elements, differences between mean shifts were 0.32 V off, where 0.25 was allowed and predicting no change gives 0.44. That supports a large change's direction, and not its size. The other quantities are unchecked. Measured with Dy alone, in other stacks: about −0.25 V from a 1 nm cap, of which an unknown share reached the interface (Van Elshocht et al., Journal of Vacuum Science and Technology B 27, 209, 2009). No measured shift was compared for Na.", "limits": "There is no silicon channel, gate metal or fixed charge, and the layer was put at the interface by hand. The potentials have no explicit long-range electrostatics. PET-MAD's energies favour large dipoles more than r²SCAN's do, so it probably exaggerates differences between layers. The slab's free faces can set its gap. The melt's height is fixed by an assumed volume for each oxide, which the added thickness mostly repeats.", "note": "This is one small glass. Its step scatters from glass to glass by 0.6 to 1.2 V, depending on the layer, so only the mean of many is a prediction. A state's shares are as our DFT code divides it among the atoms, and another division would give other shares.", "caution": "Some of these results are doubtful; see the notes after them.", "zero_of_the_shifts": "The blank only adds HfO₂ to HfO₂, which should shift nothing, yet its vacuum step lies 0.26 ± 0.05 V from that of the stack with no layer, for an unknown cause. So the zero of these shifts is unsure by about that much, and those from the blank were mostly more negative than the measured ones.", "threshold_shift_of_all_cells_V": {"mean": -0.84, "standard_error": 0.089, "cells": 127, "mean_from_the_stack_with_no_layer": -0.579}, "r2SCAN": {"vacuum_step_hafnia_less_silica_eV": 0.054, "slab_gap_eV": 3.902, "highest_filled_state_shares": {"Si": 0.0, "O": 0.95, "Hf": 0.05, "Dy": 0.0, "Na": 0.0}, "lowest_empty_state_shares": {"Si": 0.16, "O": 0.64, "Hf": 0.07, "Dy": 0.1, "Na": 0.02}, "threshold_shift_V": -1.681, "largest_force_left_eV_per_angstrom": 0.105, "dopants": {"Dy": {"effective_coordination_number": 5.36, "oxygen_bond_angstrom": 2.254, "share_of_its_oxygens_on_Si": 0.25, "share_of_its_oxygens_on_Hf": 0.75}, "Na": {"effective_coordination_number": 3.96, "oxygen_bond_angstrom": 2.391, "share_of_its_oxygens_on_Si": 0.22, "share_of_its_oxygens_on_Hf": 0.78}}, "Si_O_Si_bridges": 47, "oxygens_on_one_Si": 4, "O_O_bonds": 0}, "structure_from_the_learned_potentials": {"cell_angstrom": [10.5, 10.5, 29.0], "elements": "Si Si O O Si O O Si O Si Si Si O O O O Si Si O O O O Si O O O O O Si O Si O O O O O Si O Si O Si O O O O O O O O O Si O Si Si Si Si O Si O O O O O Si Si O O O O O O Si O O O O O O Hf O O O O O Hf O O Hf O Hf O O Hf O O O Hf Hf O Hf Hf O O Hf O O O O Hf Hf O Hf Hf Hf O O O O Hf O O O O O O O Hf O Hf Hf O O Hf O O O O Hf Hf Hf O Hf O O O Dy Dy Na Dy O O Dy Dy Na O O O O O Dy O O", "tags": "100111101110010111010010101001011010100111000111111010001110000100111010112212212112222221111121121222211212222121211112221111112122212121211122111111111111111111", "positions_angstrom": [[6.5, 3.621, 12.225], [10.06, 7.42, 6.319], [2.42, 7.739, 7.457], [3.721, 7.862, 9.687], [10.294, 1.3, 12.898], [0.604, 3.52, 9.466], [5.791, 6.076, 9.782], [6.4, 3.985, 6.865], [5.404, 10.078, 10.354], [2.817, 1.004, 12.034], [7.27, 0.86, 12.364], [7.18, 6.887, 6.012], [9.618, 8.591, 7.37], [3.58, 2.424, 12.001], [2.889, 2.609, 8.381], [0.545, 9.454, 9.766], [0.468, 3.749, 11.058], [7.109, 5.074, 9.53], [6.654, 5.325, 5.922], [10.213, 5.169, 11.526], [2.307, 5.9, 5.661], [6.117, 7.909, 5.282], [3.631, 4.04, 11.524], [0.992, 3.598, 6.855], [4.209, 3.97, 10.007], [8.722, 7.001, 5.453], [7.948, 6.378, 12.506], [6.251, 1.048, 8.429], [8.091, 9.01, 7.735], [5.008, 4.262, 12.537], [3.432, 8.661, 8.307], [2.165, 0.798, 10.567], [1.595, 1.13, 13.108], [0.709, 1.144, 8.303], [7.045, 3.95, 10.748], [4.889, 4.062, 7.435], [9.019, 6.337, 11.325], [2.571, 5.163, 8.136], [4.986, 8.916, 5.907], [1.711, 8.534, 11.981], [1.541, 0.112, 9.243], [10.184, 10.289, 12.157], [0.806, 8.001, 5.415], [0.138, 6.085, 7.08], [6.625, 2.439, 6.284], [6.501, 9.962, 12.722], [7.599, 0.964, 10.782], [7.304, 3.966, 13.579], [10.266, 2.47, 11.712], [8.392, 6.008, 9.869], [4.625, 6.894, 10.625], [2.778, 10.134, 8.3], [0.351, 9.063, 11.345], [1.266, 2.675, 8.19], [3.678, 4.028, 8.501], [6.469, 0.862, 6.804], [3.582, 5.895, 11.418], [5.166, 9.529, 11.865], [6.166, 2.048, 12.572], [7.447, 4.266, 8.064], [7.717, 10.283, 6.748], [4.834, 8.659, 7.513], [3.55, 8.438, 5.22], [6.752, 0.154, 9.671], [1.484, 5.181, 6.91], [7.299, 7.582, 7.498], [1.933, 4.195, 11.707], [7.759, 9.46, 9.236], [8.53, 1.083, 13.31], [5.354, 0.035, 5.879], [5.165, 7.904, 11.807], [2.321, 7.546, 5.842], [4.907, 10.161, 18.155], [2.862, 2.696, 18.023], [3.758, 4.366, 23.729], [6.204, 7.86, 23.776], [7.931, 0.807, 20.16], [6.523, 6.108, 21.964], [7.64, 0.86, 22.244], [7.389, 6.493, 17.85], [3.802, 6.105, 21.768], [2.547, 9.11, 17.853], [0.327, 3.15, 16.657], [9.057, 9.608, 21.767], [7.641, 4.359, 22.25], [9.011, 7.861, 23.725], [3.757, 0.861, 23.719], [2.392, 7.857, 22.246], [6.198, 0.856, 23.769], [7.271, 5.966, 14.386], [3.94, 1.557, 14.947], [10.328, 2.158, 14.311], [0.676, 9.52, 17.399], [8.774, 5.229, 15.454], [9.005, 0.862, 23.721], [5.03, 7.48, 19.14], [6.606, 6.154, 19.582], [10.305, 6.108, 23.353], [2.542, 7.83, 20.158], [2.392, 4.36, 22.25], [5.057, 9.606, 23.348], [6.522, 2.61, 21.962], [1.277, 9.609, 21.966], [6.549, 1.012, 17.463], [4.328, 7.98, 15.855], [6.202, 4.355, 23.78], [8.327, 2.109, 17.64], [9.051, 2.614, 21.768], [5.054, 6.107, 23.356], [2.388, 0.86, 22.249], [3.802, 2.616, 21.77], [5.07, 3.175, 14.687], [7.643, 7.858, 22.25], [4.016, 2.865, 19.592], [1.273, 6.108, 21.959], [10.315, 3.221, 19.389], [5.006, 4.806, 19.449], [7.676, 7.871, 20.175], [8.464, 2.659, 19.574], [9.009, 4.366, 23.726], [3.805, 9.606, 21.764], [1.272, 2.609, 21.959], [5.728, 2.15, 18.914], [3.331, 4.075, 15.126], [7.692, 4.443, 20.101], [6.454, 2.542, 15.938], [0.968, 2.128, 18.19], [10.396, 0.333, 18.74], [10.304, 9.608, 23.355], [3.404, 6.11, 19.419], [0.954, 7.856, 23.776], [0.948, 0.86, 23.778], [5.054, 2.609, 23.355], [7.679, 9.766, 17.95], [0.952, 4.356, 23.776], [2.849, 5.985, 17.538], [3.761, 7.859, 23.718], [3.595, 9.529, 19.533], [10.303, 2.609, 23.353], [8.822, 9.488, 19.549], [5.494, 5.382, 15.122], [3.528, 6.108, 15.694], [6.528, 9.607, 21.956], [9.051, 6.11, 21.768], [10.261, 8.724, 15.874], [1.641, 6.497, 12.466], [6.123, 8.292, 17.124], [8.122, 9.65, 14.69], [8.786, 3.038, 15.619], [9.904, 7.696, 11.381], [10.052, 8.152, 18.55], [1.856, 2.409, 15.159], [3.808, 10.14, 16.101], [10.48, 5.452, 20.073], [2.859, 0.859, 20.037], [6.036, 10.295, 15.932], [1.586, 0.688, 16.548], [3.862, 10.298, 12.435], [2.511, 4.415, 20.149], [9.237, 7.033, 16.699], [7.54, 7.646, 15.409], [2.078, 6.493, 14.458]]}, "structure_after_r2SCAN": {"cell_angstrom": [10.5, 10.5, 29.0], "elements": "Si Si O O Si O O Si O Si Si Si O O O O Si Si O O O O Si O O O O O Si O Si O O O O O Si O Si O Si O O O O O O O O O Si O Si Si Si Si O Si O O O O O Si Si O O O O O O Si O O O O O O Hf O O O O O Hf O O Hf O Hf O O Hf O O O Hf Hf O Hf Hf O O Hf O O O O Hf Hf O Hf Hf Hf O O O O Hf O O O O O O O Hf O Hf Hf O O Hf O O O O Hf Hf Hf O Hf O O O Dy Dy Na Dy O O Dy Dy Na O O O O O Dy O O", "tags": "100111101110010111010010101001011010100111000111111010001110000100111010112212212112222221111121121222211212222121211112221111112122212121211122111111111111111111", "positions_angstrom": [[6.61, 3.654, 12.206], [10.06, 7.42, 6.319], [2.42, 7.739, 7.457], [3.757, 7.843, 9.666], [10.428, 1.266, 12.899], [0.647, 3.531, 9.471], [5.872, 6.101, 9.78], [6.4, 3.985, 6.865], [5.45, 10.071, 10.332], [2.937, 1.013, 11.985], [7.373, 0.874, 12.351], [7.18, 6.887, 6.012], [9.618, 8.591, 7.37], [3.703, 2.424, 11.922], [2.889, 2.609, 8.381], [0.587, 9.461, 9.776], [0.56, 3.734, 11.073], [7.18, 5.097, 9.524], [6.654, 5.325, 5.922], [10.278, 5.129, 11.529], [2.307, 5.9, 5.661], [6.117, 7.909, 5.282], [3.735, 4.049, 11.517], [0.992, 3.598, 6.855], [4.26, 3.997, 9.976], [8.722, 7.001, 5.453], [8.049, 6.418, 12.427], [6.251, 1.048, 8.429], [8.091, 9.01, 7.735], [5.118, 4.283, 12.499], [3.432, 8.661, 8.307], [2.237, 0.811, 10.536], [1.739, 1.136, 13.065], [0.709, 1.144, 8.303], [7.145, 3.968, 10.723], [4.889, 4.062, 7.435], [9.136, 6.326, 11.275], [2.571, 5.163, 8.136], [4.986, 8.916, 5.907], [1.874, 8.511, 11.923], [1.561, 0.128, 9.248], [10.339, 10.227, 12.217], [0.806, 8.001, 5.415], [0.138, 6.085, 7.08], [6.625, 2.439, 6.284], [6.596, 9.977, 12.681], [7.657, 0.985, 10.752], [7.429, 4.023, 13.537], [10.391, 2.436, 11.709], [8.496, 6.01, 9.815], [4.687, 6.906, 10.615], [2.778, 10.134, 8.3], [0.487, 9.032, 11.353], [1.266, 2.675, 8.19], [3.678, 4.028, 8.501], [6.469, 0.862, 6.804], [3.664, 5.893, 11.411], [5.256, 9.533, 11.854], [6.301, 2.084, 12.577], [7.447, 4.266, 8.064], [7.717, 10.283, 6.748], [4.834, 8.659, 7.513], [3.55, 8.438, 5.22], [6.789, 0.171, 9.67], [1.484, 5.181, 6.91], [7.299, 7.582, 7.498], [2.026, 4.185, 11.719], [7.784, 9.466, 9.231], [8.668, 1.082, 13.238], [5.354, 0.035, 5.879], [5.235, 7.912, 11.787], [2.321, 7.546, 5.842], [5.332, 10.19, 18.07], [3.29, 2.726, 17.913], [4.229, 4.42, 23.624], [6.675, 7.914, 23.671], [8.365, 0.845, 20.043], [6.994, 6.162, 21.859], [8.111, 0.914, 22.139], [7.792, 6.553, 17.738], [4.274, 6.159, 21.663], [2.95, 9.215, 17.759], [0.708, 3.223, 16.55], [9.528, 9.662, 21.662], [8.112, 4.413, 22.145], [9.482, 7.915, 23.62], [4.228, 0.915, 23.614], [2.863, 7.911, 22.141], [6.67, 0.91, 23.664], [7.542, 6.032, 14.359], [4.247, 1.624, 14.846], [10.495, 2.068, 14.332], [1.072, 9.582, 17.28], [9.106, 5.296, 15.321], [9.476, 0.916, 23.616], [5.468, 7.536, 19.042], [7.041, 6.202, 19.482], [10.776, 6.162, 23.248], [2.977, 7.882, 20.054], [2.863, 4.414, 22.145], [5.528, 9.66, 23.243], [6.993, 2.664, 21.857], [1.748, 9.663, 21.861], [6.954, 1.043, 17.432], [4.663, 8.059, 15.735], [6.674, 4.409, 23.675], [8.735, 2.158, 17.586], [9.522, 2.668, 21.663], [5.525, 6.161, 23.251], [2.86, 0.914, 22.144], [4.273, 2.67, 21.664], [5.373, 3.242, 14.723], [8.114, 7.912, 22.145], [4.426, 2.918, 19.498], [1.744, 6.162, 21.854], [10.761, 3.288, 19.274], [5.448, 4.854, 19.328], [8.123, 7.924, 20.065], [8.924, 2.714, 19.514], [9.48, 4.42, 23.621], [4.276, 9.66, 21.658], [1.743, 2.663, 21.854], [6.132, 2.18, 18.865], [3.609, 4.143, 15.081], [8.152, 4.504, 19.983], [6.782, 2.619, 15.951], [1.391, 2.184, 18.068], [10.823, 0.387, 18.631], [10.775, 9.662, 23.25], [3.855, 6.167, 19.335], [1.425, 7.91, 23.671], [1.419, 0.914, 23.672], [5.525, 2.663, 23.25], [8.1, 9.785, 17.832], [1.423, 4.41, 23.671], [3.24, 6.071, 17.469], [4.232, 7.913, 23.613], [4.009, 9.58, 19.444], [10.774, 2.663, 23.248], [9.251, 9.534, 19.444], [5.788, 5.467, 15.126], [3.823, 6.19, 15.613], [6.999, 9.661, 21.851], [9.522, 6.164, 21.662], [10.603, 8.827, 15.759], [1.74, 6.494, 12.482], [6.486, 8.348, 17.036], [8.549, 9.758, 14.752], [9.103, 3.121, 15.635], [10.072, 7.647, 11.358], [10.475, 8.204, 18.415], [2.137, 2.445, 15.017], [4.195, 10.227, 16.04], [10.96, 5.535, 19.945], [3.297, 0.919, 19.941], [6.414, 10.38, 15.861], [1.955, 0.767, 16.432], [3.957, 10.306, 12.414], [2.955, 4.474, 20.041], [9.614, 7.104, 16.585], [7.892, 7.718, 15.319], [2.289, 6.535, 14.437]]}, "notes_on_the_results": {"known_limit": "Where our DFT code holds a lanthanide's 4f shell in the core, it uses pslibrary's PAW files with an added f projector. That projector was set by agreement with VASP, so a repeat in VASP isn't wholly independent. "}, "run_times": ["melt and quench of 2 cells with the learned potential PET-MAD, 64 runs (162 atoms): 2,286 to 7,151 s each on 4 vCPUs (AMD EPYC, Intel Xeon).", "r²SCAN relaxation in our DFT code, 127 runs (162 atoms): 120 to 1,140 s each on 16 vCPUs (AMD EPYC, Intel Xeon).", "HSE06 single point in our DFT code, 4 runs (162 atoms): 818 to 1,476 s each on 16 vCPUs (Intel Xeon)."]}